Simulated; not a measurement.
{"formula": "K5Na3Mo4O16", "space_group": "P1", "property": "point defect", "of": {"defect": "interstitial K"}, "method": {"name": "r²SCAN supercell at one k-point, searched from several starting structures in PBEsol, corrected for its size, and set against HSE06's band edges", "program": "VASP 6.6.1, with our DFT code for the band edges and the permittivity, and pydefect 0.10.1 for the correction"}, "notes": ["Charges from +1 to −1 were calculated, in a supercell of 84 atoms whose images lie 10.2 Å apart. There, at one mean-value k-point, away from Γ, VASP relaxed six defect structures with PBEsol, and then, with r²SCAN, the best at each charge that the defect held. A relaxation stops, often at its first step in the second functional, once it is predicted to gain under 4 meV more in the first or 8 meV in the second, and that gain is counted. One that runs out of steps may have up to 50 meV left. The size correction (after Kumagai and Oba) uses a static permittivity of 6.0 to 8.2 by axis.", "Only its likeliest places were calculated, so a lower one may have been missed. Only the nearest neighbours are listed, so longer bonds may be left out.", "The remaining notes are on the crystal's structure and ground state.", "In a wide-gap oxide of Ti, V, Nb, Ta, Mo or W, the gap in r²SCAN is typically 0 to 15% below the measured edge of absorption, by our tests."], "caution": "Some of these results are doubtful; see the notes after them.", "values": {"stable_charges": null, "transition_levels": null, "formation_energy_with_fermi_level_at_valence_band_top_eV": null, "formation_energy_with_fermi_level_in_mid_gap_eV": null}, "structure": {"cell": {"a": 5.924, "b": 5.942, "c": 15.027, "alpha": 90.99, "beta": 89.56, "gamma": 119.13}, "sites": [["K", "1a", 0, 0, 0], ["K", "1a", 0.092, 0.0808, 0.4989], ["K", "1a", 0.4081, 0.7124, 0.1714], ["K", "1a", 0.6388, 0.3052, 0.8316], ["K", "1a", 0.7844, 0.4251, 0.3357], ["Na", "1a", 0.3369, 0.6683, 0.6787], ["Na", "1a", 0.705, 0.3585, 0.082], ["Na", "1a", 0.725, 0.3771, 0.5894], ["Mo", "1a", 0.0089, 1.0139, 0.7227], ["Mo", "1a", 0.0715, 0.0484, 0.2226], ["Mo", "1a", 0.3383, 0.6676, 0.9411], ["Mo", "1a", 0.4262, 0.7346, 0.4535], ["O", "1a", 0.0015, 0.5327, 0.9578], ["O", "1a", 0.0516, 0.1085, 0.8353], ["O", "1a", 0.1559, 0.5929, 0.5263], ["O", "1a", 0.3021, 0.225, 0.6675], ["O", "1a", 0.3169, 0.6342, 0.3435], ["O", "1a", 0.4117, 0.202, 0.2104], ["O", "1a", 0.4311, 0.7103, 0.8283], ["O", "1a", 0.4519, 0.4808, 0.9964], ["O", "1a", 0.4876, 0.973, -0.0041], ["O", "1a", 0.5732, 0.0733, 0.4673], ["O", "1a", 0.6389, 0.6221, 0.4865], ["O", "1a", 0.7585, 0.0526, 0.6735], ["O", "1a", 0.9464, 0.6915, 0.7081], ["O", "1a", 0.9367, 0.7466, 0.1657], ["O", "1a", 0.9529, 0.2314, 0.1678], ["O", "1a", 0.9652, 0.994, 0.3335]], "relaxed_in": "r²SCAN", "starting_structure": "a calculated one from the Materials Project"}, "ground_state": {"method": "r²SCAN", "program": "our DFT code", "energy_above_hull_meV_per_atom": 6, "magnetic_order": "none"}, "notes_on_the_results": {"notes": ["The band edges are HSE06's, by our DFT code, 5.9 eV apart. Aligned by the mean electrostatic potential, HSE06's valence-band top lies 0.72 eV below r²SCAN's, and its conduction-band bottom 0.40 eV above r²SCAN's, whose gap is 4.77 eV with the supercell's settings. Unless it is said below, a deep level stays put while those edges move, so its depth changes by that edge's shift.", "The defect's levels aren't settled, since at a charge of −1 a run didn't finish or didn't settle.", "The study goes on without counting those runs of the defect, so none of the numbers below is settled. That leaves no calculated state at a charge of −1, though one there may be stable. It may lie far lower, so any formation energy below may be far too high, and any charge beyond those that were calculated is a guess. As the Fermi level rises through the gap, the defect's charge goes from +1 to 0. (+1/0) lies 4.14 eV above the valence-band top and 1.74 eV below the conduction-band bottom: its electron traps itself on a single Mo (one with 4 O neighbours). That comes from the closed shell's own orbital, counted from the band edge, which avoids the self-interaction that spreads such a carrier. This level moves with that edge, so HSE06's shift is no part of its depth.", "At a charge of +1, it has 6 O at 2.54 to 2.94 Å and 1 K at 2.71 Å, and one K atom has moved 1.1 Å away from it. At a charge of 0 the defect has the trapped electron. 67% of its orbital is on one Mo, with 30% in all on four O nearby. The Mo's 4 bonds to O, of 1.77 Å, lengthen by 0.06 Å. Farther out, one K at 4.16 Å moves most, by 0.40 Å inwards.", "Formation energy, not settled: 0.30 eV with the Fermi level in mid-gap (−2.64 eV at the valence-band top and 1.50 eV at the conduction-band bottom), under the conditions of growth that favour the defect most, with a chemical potential, counted from the element at 0 K, of −0.83 eV for K, in equilibrium with elemental Mo, solid K₂MoO₄ from the Materials Project, solid Na₂MoO₄ from the Materials Project and solid Na₄MoO₅. Under the conditions that favour it least, it costs 2.22 eV more. Where the energy is below zero, the defect would form until it had moved the Fermi level. These energies put the crystal 6 meV per atom above its competing phases of other formulas, which is within the functional's error, so it is taken as level with them, which narrows the chemical potentials' range or fixes them.", "At a charge of 0 the defect can capture a hole from the valence-band top, which frees 4.14 eV. Its luminescence isn't settled, since its levels aren't, so these numbers are only for information. The atoms then move, by 3.8 amu^½ Å in mass-weighted distance, and give 1.28 eV to phonons, so the emission peaks at 2.86 eV. Of that relaxation, 0.38 eV is the correction for the cell's size, mostly for the ions' polarisation beyond it. The motion and its forces are only those within the cell. By the forces that set off that motion, the phonons' mean energy is 72 meV, and so the Huang–Rhys factor is 18. That makes the band 0.71 eV wide at half its height in the cold, and 0.76 eV at 300 K. The two states' parabolas cross 1.6 eV up, which is the classical barrier to capture without light. Any error in HSE06's gap passes into these energies.", "At a charge of −1 at least one starting structure didn't settle, or rearranged the whole cell, and is left out.", "The remaining notes are on the crystal's structure and ground state.", "The crystal's relaxation moved far from the starting structure."], "on_the_method": {"known_error": "This sort of defect wasn't checked systematically, but donors' levels deeper than 0.1 eV were 0.4 eV from measured ones on average, and anion vacancies' 0.6 eV; formation energies were 0.5 eV off for Schottky and Frenkel pairs, nearly all in halides, and a like calculation of neutral oxygen vacancies was 0.8 eV off."}}, "run_times": {"this_property": ["Our DFT code, r²SCAN single point (28 atoms, 24 k-points): 16 s on 16 vCPUs (Intel Xeon).", "Our DFT code, HSE06 single point with band energies (28 atoms, 12 k-points, bands at 3 k-points): 3.5 min on 16 vCPUs (Intel Xeon).", "Our DFT code, r²SCAN single point with band energies (28 atoms, 50 k-points, bands at 4 k-points): 12 s on 16 vCPUs (AMD EPYC).", "Our DFT code, r²SCAN DFPT Γ-point phonons, permittivity and Born charges with their ground state (28 atoms, 24 k-points, further k-points of its own for the field's response): 89 s on 16 vCPUs (AMD EPYC).", "pydefect, finite-size charge corrections, 13 runs: 2 to 4 s each on 4 vCPUs, summing to 36 s.", "Its runs, timed or not, include those on the perfect crystal, and any on an element, but not those behind its hull of competing phases."]}}